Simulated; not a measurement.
{"formula": "Mg13Ir3", "space_group": "R-3c", "property": "plasma frequency and Fermi velocity", "method": {"name": "r²SCAN", "program": "The DFT code and BoltzTraP2 26.3.1", "known_error": "In our tests on 28 metals, its plasma frequencies missed the measured ones by 13% in the median and were mostly too high, most of all in the magnets Fe and FeSn, at 1.7 and 2.6 times the measured."}, "notes": ["BoltzTraP2 interpolated the bands from 2335 irreducible k-points. The sums over the Fermi surface are at 300 K, without spin–orbit coupling. The plasma frequency is Drude's, unscreened. All electrons are taken to have one mean free path λ, which isn't calculated. Correlations that make electrons heavier are left out."], "values": {"plasma_frequency_eV": 3.04, "rms_fermi_velocity_1e5_m_per_s": 3.68, "resistivity_times_mean_free_path_1e-16_ohm_m2": 21.3, "lowest_plasma_frequency_eV": 3.0, "highest_plasma_frequency_eV": 3.13, "resistivity_times_mean_free_path_along_best_axis_1e-16_ohm_m2": 19.7, "resistivity_times_mean_free_path_along_worst_axis_1e-16_ohm_m2": 22.2}, "structure": {"cell": {"a": 15.983, "c": 8.436}, "sites": [["Mg", "6a", 0, 0, 0.25], ["Mg", "18d", 0.5, 0, 0], ["Mg", "18e", 0.3686, 0, 0.25], ["Mg", "36f", 0.0318, 0.1757, 0.0789], ["Ir", "18e", 0.8279, 0, 0.25]], "relaxed_in": "r²SCAN", "starting_structure": "a measured one from the Crystallography Open Database"}, "ground_state": {"method": "r²SCAN", "program": "dft", "energy_above_hull_meV_per_atom": 17, "magnetic_order": "none"}, "notes_on_the_results": {"notes": ["The plasma frequency is 3.00 eV in the ab plane and 3.13 along c, with a root mean square of 3.04. On their own k-mesh, these sums have 0.51 states per eV and atom at the Fermi level.", "The resistivity times λ is 22.2 × 10⁻¹⁶ Ω m² in the ab plane and 19.7 along c, with a harmonic mean of 21.3."]}, "run_times": {"this_property": ["r²SCAN single point with band energies, 15 runs (32 atoms, 80 k-points): from 20 s (bands at 26 k-points) to 2.2 min (bands at 584 k-points) on 16 vCPUs (AMD EPYC), summing to 22 min.", "BoltzTraP2, band interpolation and Boltzmann transport, 6 runs (32 atoms): from 3 s (13 bands, 146 irreducible k-points) to 41 s (15 bands, 2,335 irreducible k-points) on 4 vCPUs (Intel Xeon), summing to 68 s.", "Together these used 5.9 vCPU-hours."]}}